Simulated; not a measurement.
{"formula": "Ca3Ni8Ga", "space_group": "R3m", "property": "electric field gradients and quadrupole couplings", "method": {"name": "r²SCAN", "program": "our DFT code", "known_error": "In our tests on 74 crystals, none a known magnet or with a U, 83 quadrupole couplings lay typically 10% from the measured ones, but small ones can be far off, and in four salts with nearly degenerate d orbitals Fe's Mössbauer splittings were mostly 1.6 to 3 times too large."}, "notes": ["The gradients are for atoms at rest. Vzz is the tensor's principal value of largest size. A coupling is the size of eQVzz/h, for the isotope's tabulated quadrupole moment Q (Stone, IAEA, INDC(NDS)-0833, 2021). A site's number counts its element's sites in the structure's order.", "The gradient at Ni1, Ni2, Ni3 and Ni4 is less sure than the known error says. In our repeats of gradients over 0.3 × 10²¹ V/m² that passed our other checks, our DFT code's and VASP's sizes differed by over a quarter at 17 of 48 sites of Ni and 12 of 44 of Ir, against 4% of all others.", "The gradients are those of the magnetic state, whose order, uneven filling of the orbitals or slight distortion can give a site a gradient or an asymmetry that the structure's symmetry forbids. Where it makes a site's atoms differ, the largest is given. An NQR line leaves out the hyperfine field of that order, which would split it."], "caution": "The crystal's structure or ground state is in some doubt; see the notes after the results.", "structure": {"cell": {"a": 4.936, "c": 24.211}, "sites": [["Ca", "3a", 0, 0, 0], ["Ca", "3a", 0, 0, 0.1275], ["Ca", "3a", 0, 0, 0.5072], ["Ni", "3a", 0, 0, 0.3143], ["Ni", "3a", 0, 0, 0.8149], ["Ni", "9b", 0.1655, 0.8345, 0.9013], ["Ni", "9b", 0.1701, 0.8299, 0.3953], ["Ga", "3a", 0, 0, 0.63]], "relaxed_in": "r²SCAN", "starting_structure": "a calculated one from the Alexandria database"}, "values": {"sites": {"Ca1": {"Vzz_1e21_V_per_m2": 1.23, "asymmetry": 0.0, "isotope": "43Ca", "quadrupole_coupling_size_MHz": 1.22, "highest_NQR_line_MHz": 0.261}, "Ca2": {"Vzz_1e21_V_per_m2": -0.36, "asymmetry": 0.0, "isotope": "43Ca", "quadrupole_coupling_size_MHz": 0.351, "highest_NQR_line_MHz": 0.075}, "Ca3": {"Vzz_1e21_V_per_m2": -0.85, "asymmetry": 0.0, "isotope": "43Ca", "quadrupole_coupling_size_MHz": 0.839, "highest_NQR_line_MHz": 0.18}, "Ni1": {"Vzz_1e21_V_per_m2": -0.86, "asymmetry": 0.0, "isotope": "61Ni", "quadrupole_coupling_size_MHz": 3.35, "highest_NQR_line_MHz": 1.68}, "Ni2": {"Vzz_1e21_V_per_m2": -4.07, "asymmetry": 0.0, "isotope": "61Ni", "quadrupole_coupling_size_MHz": 16.0, "highest_NQR_line_MHz": 7.98}, "Ni3": {"Vzz_1e21_V_per_m2": -2.97, "asymmetry": 0.3, "isotope": "61Ni", "quadrupole_coupling_size_MHz": 11.6, "highest_NQR_line_MHz": 5.9}, "Ni4": {"Vzz_1e21_V_per_m2": -2.28, "asymmetry": 0.42, "isotope": "61Ni", "quadrupole_coupling_size_MHz": 8.93, "highest_NQR_line_MHz": 4.59}, "Ga": {"Vzz_1e21_V_per_m2": -0.66, "asymmetry": 0.0, "Vzz_axis": "along c (towards a neighbouring Ca)", "isotope": "69Ga", "quadrupole_coupling_size_MHz": 2.72, "highest_NQR_line_MHz": 1.36}}}, "ground_state": {"method": "r²SCAN", "program": "our DFT code", "energy_above_hull_meV_per_atom": 67, "magnetic_order": "ferromagnetic", "kind_of_order_is_decided_in_this_method": false}, "notes_on_the_results": {"notes": ["By Löwdin's projections, Ga's p orbital along the axis of Vzz holds 0.81 electrons, and the two across it 0.81 each on average. These counts move charge from anions to cations, so they compare only between sites with like neighbours, and to about 0.03 electron. In our tests an imbalance of under 0.2 electron followed the gradient poorly.", "At Ca1, Ca2, Ca3, Ni1, Ni2, Ni3 and Ni4, a coarser mesh of k-points may change the gradient by up to a quarter, or by 0.04 × 10²¹ V/m² where it is small.", "The remaining notes are on the crystal's structure and ground state.", "The magnetic order is undecided, since the lowest states are too close to rank with confidence. DFT often gives a metal weak moments that the real one lacks, so this one's may not be real."]}, "run_times": {"this_property": ["Our DFT code, r²SCAN single point with electric field gradients, 2 runs (12 atoms, spin-polarised): 70 s (500 k-points) and 2.4 min (1,323 k-points) on 16 vCPUs (AMD EPYC).", "Our DFT code, r²SCAN single point (12 atoms, 512 k-points, spin-polarised): 1.8 min on 16 vCPUs (AMD EPYC).", "Together these used 85 vCPU-minutes."]}}